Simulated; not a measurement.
{"formula": "ScZr2Sn2", "space_group": "P4/mbm", "property": "relaxed structure and formation energy", "method": {"name": "r²SCAN", "program": "dft", "known_error": "On alloys and other crystals with few anions or none in our tests, it missed measured formation enthalpies by 0.05 eV per atom and volumes by 1.5% on average. Its competing phases and elements may have used any of our builds. Put on one zero, their energies agreed within 0.13 meV per atom in nine of ten, but about one magnetic run in fifty ended in another state."}, "notes": ["A learned potential took the relaxation's first steps, and DFT finished it. No distortion of lower symmetry was looked for, except any that an order of spins or orbitals brings, so the crystal may be unstable against one.", "The values with spin–orbit coupling rest on a further run, with no atom moved and the spins started along c. All the others leave it out.", "The hull is built from a list of measured and predicted phases of these elements, in the same method. Most of those were relaxed by a learned potential and then loosely by DFT, which in a few left the potential's cell as it was.", "In our tests the cohesive energies of 22 transition metals missed by 0.4 eV per atom on average, and a compound carries its elements' errors in proportion.", "The states at the Fermi level are averaged over about 0.1 eV.", "The formation energy is relative to hcp Sc (ferromagnetic in r²SCAN, unlike the real metal; the moments lower that metal by about 40 meV per Sc atom), ω-Zr (lower in r²SCAN than its usual form) and grey Sn.", "Our list of phases has no other structure of this formula, so none was compared.", "r²SCAN puts grey tin, the reference for Sn, about 0.1 eV per atom too far below white tin, the metal (against the real difference in Mehl et al., arXiv:2010.07168). So a metal's formation energy can be about 0.1 eV too high for each Sn atom, as our fit to measured intermetallics also finds, with a wide scatter. That changes its energy above the hull only where elemental Sn is a competing phase."], "caution": "Some of these results are doubtful; see the notes after them.", "structure": {"cell": {"a": 7.647, "c": 3.955}, "sites": [["Sc", "2a", 0, 0, 0], ["Zr", "4h", 0.1625, 0.6625, 0.5], ["Sn", "4g", 0.3615, 0.8615, 0]], "relaxed_in": "r²SCAN", "before_relaxation": {"source": "a calculated one from the Alexandria database", "space_group": "P4/mbm", "cell": {"a": 7.67, "c": 3.946}, "sites": [["Sc", "2a", 0, 0, 0], ["Zr", "4h", 0.163, 0.663, 0.5], ["Sn", "4g", 0.3623, 0.8623, 0]]}}, "values": {"formation_energy_eV_per_atom": -0.585, "energy_above_hull_meV_per_atom": 92, "cohesive_energy_eV_per_atom": 4.97, "band_gap_eV": 0.0, "states_at_fermi_level_per_eV_per_atom": 0.56, "unenhanced_sommerfeld_coefficient_mJ_per_K2_per_mol_of_atoms": 1.32, "density_g_per_cm3": 6.67, "volume_Å3_per_atom": 23.13, "magnetic_order": "antiferromagnetic", "kind_of_order_is_decided_in_this_method": false, "net_moment_μB_per_formula_unit": 0.0, "formation_energy_with_spin_orbit_eV_per_atom": -0.587, "band_gap_with_spin_orbit_eV": 0.0, "states_at_fermi_level_with_spin_orbit_per_eV_per_atom": 0.56, "dimensions_of_bonding": 3, "is_polar": false, "nearest_neighbours_Å": {"Zr–Sn": 2.92, "Sc–Sn": 2.96}, "neighbours": {"Sc": "4 Sn at 2.96 Å and 8 Zr at 3.48 Å", "Zr": "6 Sn (2 at 2.92 and 4 at 3.04 Å), 4 Sc at 3.48 Å and 1 Zr at 3.51 Å", "Sn": "6 Zr (2 at 2.92 and 4 at 3.04 Å), 2 Sc at 2.96 Å and 1 Sn at 2.99 Å"}, "shortest_distances_of_other_pairs_Å": {"Sc–Sc": 3.96}, "lowest_mixture_of_other_formulas": [{"formula": "Zr5Sn4", "space_group": "P6_3/mcm", "share_of_atoms": 0.36, "formation_energy_eV_per_atom": -0.65, "structure_is_from": "the Materials Project"}, {"formula": "Sc5Sn3", "space_group": "P6_3/mcm", "share_of_atoms": 0.32, "formation_energy_eV_per_atom": -0.753, "structure_is_from": "the Materials Project"}, {"formula": "Zr5Sn3", "space_group": "P6_3/mcm", "share_of_atoms": 0.32, "formation_energy_eV_per_atom": -0.633, "structure_is_from": "the Materials Project"}], "energy_above_that_mixture_meV_per_atom": 92}, "notes_on_the_results": {"notes": ["The magnetic order is undecided, since the lowest states are too close to rank with confidence. DFT often gives a metal weak moments that the real one lacks, so this one's may not be real."]}, "run_times": {"relaxation_and_ground_state": ["The learned potential PET-MAD, first guess at the structure, which DFT may not use (10 atoms): 10 s on 4 vCPUs (Intel Xeon).", "r²SCAN single point, 10 runs (10 atoms): from 13 s (160 k-points, light settings) to 84 s (160 k-points, spin-polarised, light settings) on 4 vCPUs (Intel Xeon), summing to 6.5 min.", "r²SCAN single point, 13 runs (spin-polarised): from 9 s (20 atoms, 96 k-points, light settings) to 1.7 min (10 atoms, 160 k-points, light settings) on 16 vCPUs, summing to 6.7 min.", "r²SCAN relaxation, 2 runs (10 atoms, spin-polarised): 15 s (400 k-points, 3 steps) and 21 s (160 k-points, 5 steps) on 16 vCPUs.", "r²SCAN single point with band energies (10 atoms, 400 k-points, bands at 186 k-points, spin-polarised): 16 s on 16 vCPUs (AMD EPYC).", "r²SCAN single point with density of states (10 atoms, 108 k-points, 864-point k-mesh for the density of states, spin-polarised): 11 s on 16 vCPUs (AMD EPYC).", "r²SCAN+SOC single point with density of states (10 atoms, 108 k-points, 864-point k-mesh for the density of states): 81 s on 16 vCPUs (Intel Xeon).", "Together these used 2.9 vCPU-hours."]}}